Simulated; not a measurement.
{"material": "amorphous As₂₃Te₇₇", "family": "selector and phase-change alloys", "design": {"base": "Te", "second": "As", "second_percent": 23, "third": null, "third_percent": 0, "fourth": null, "fourth_percent": 0}, "nominal_atomic_percent": {"As": 23.0, "Te": 77.0}, "method": "One cell of this glass. A learned potential (a NEP) made a melt of about 100 atoms at 1400 K. The DFT code then cooled it on r²SCAN+rVV10's own forces, from 1200 to 300 K at 14 K/ps under 0.3 GPa, at Γ, with large-core PAW datasets, a cutoff of 300 eV, a smearing of 0.15 eV, steps of 12 fs and a loose convergence of the electrons. It then relaxed the atoms and the volume at 0 K, with its usual datasets. One cell's values scatter about the glass's. The load was chosen to bring six trial glasses near their measured densities when a learned potential cooled them. So fast a quench leaves more disorder than a real glass has, and the composition may really crystallise or unmix. The DFT code calculated the cells in r²SCAN+rVV10 at Γ, without spin. A cell counts as relaxed if no force is over 0.15 eV/Å. A learned potential proposes how the ions follow a strain or a field, and directions in which it slides are pinned. That can leave one cell's modulus a fifth too high. The moduli are Voigt's averages, an upper bound. Neighbours are counted within 0.4 Å of the sum of their covalent radii but not across four-membered rings, and their means are over the atoms. The mean bond length averages each kind of bond's median. The formation energy is from the elements' crystals, in the same build and at the same cutoff but on their own k-meshes, with no correction. The electrons' responses are plain r²SCAN's. ε∞ and the Born charges are by perturbation theory, on a shifted 2×2×2 mesh. The spectrum is the DFT code's, of independent electrons on a 2×2×2 mesh, with the empty bands raised by HSE06's shift. Tauc's line is fitted where α is 100,000 to 400,000 per cm. The index is at 1550 nm, from that spectrum alone. The index leaves out the defects' absorption, below the Tauc gap or under 0.25 eV in r²SCAN. From that cut up to the foot of the range of Tauc's fit, or to 0.2 eV above the cut if that is higher, ε₂ is capped by a curve of Tauc's form, (1 − cut/E)², which is scaled to meet the spectrum there, so that ε₂ falls to zero with no step. That shape is a choice. The cut, and the share of ε₂ that the cap keeps, are the whole glass's. A nearly gapless cell's index can be a fifth from the others'. In plain r²SCAN this cell's gap is 0.66 eV at Γ, but 0.56 eV on the spectrum's mesh, so a gap at Γ overstates its band gap.", "check_against_measurements": "None of these values has been checked against measurements.", "atoms_in_the_cell": {"As": 22, "Te": 75}, "density_g_per_cm3": 5.381, "youngs_modulus_gpa": null, "mean_coordination": 2.289, "mean_bond_length_angstrom": 2.708, "formation_energy_ev_per_atom": 0.114, "static_dielectric_constant": 26.948, "refractive_index": 4.3, "tauc_gap_ev": 0.686, "bulk_modulus_gpa": null, "shear_modulus_gpa": null, "electronic_dielectric_constant": 16.033, "hse06_gap_between_levels_at_gamma_ev": 0.969, "failures": [], "structure_relaxed_by_dft": {"cubic_cell_side_angstrom": 15.127, "positions_angstrom": {"As": [[8.811, 11.426, 2.983], [5.577, 2.625, 15.024], [0.465, 14.741, 2.557], [3.452, 4.649, 9.33], [10.217, 9.45, 12.551], [4.17, 5.442, 1.687], [13.664, 5.936, 0.816], [6.406, 8.809, 0.551], [7.345, 13.429, 3.184], [14.233, 11.595, 13.207], [5.511, 13.925, 11.144], [5.304, 2.838, 5.967], [4.162, 6.412, 10.935], [5.542, 2.585, 11.036], [11.468, 4.613, 4.002], [5.25, 13.909, 0.089], [1.724, 2.359, 6.632], [7.916, 2.208, 11.587], [7.073, 1.72, 7.305], [13.715, 5.035, 13.558], [11.285, 0.157, 11.163], [12.381, 9.539, 6.564]], "Te": [[10.311, 6.955, 7.406], [11.826, 11.909, 14.247], [7.974, 1.77, 14.308], [0.164, 6.788, 12.391], [4.355, 0.764, 12.547], [0.194, 10.548, 8.785], [4.807, 14.498, 8.682], [13.755, 2.42, 1.044], [13.622, 4.144, 7.084], [4.216, 7.239, 14.848], [8.384, 11.072, 0.435], [14.981, 8.539, 6.82], [10.795, 3.405, 8.495], [11.307, 8.938, 10.237], [10.669, 12.506, 8.239], [8.055, 7.869, 12.625], [7.194, 11.193, 10.165], [11.855, 2.748, 10.968], [10.476, 5.177, 1.511], [8.328, 8.827, 6.758], [7.481, 2.121, 4.73], [5.6, 10.073, 12.106], [3.537, 11.989, 12.422], [9.271, 11.813, 11.918], [7.242, 7.698, 2.869], [2.734, 6.194, 7.332], [13.367, 12.036, 6.408], [11.434, 0.014, 13.783], [13.417, 13.829, 10.434], [12.457, 8.886, 4.003], [12.624, 0.994, 5.767], [4.359, 10.464, 8.089], [3.607, 0.82, 5.644], [2.135, 8.879, 10.021], [15.083, 14.019, 12.61], [11.946, 6.55, 11.485], [6.094, 7.434, 9.481], [14.883, 6.121, 8.469], [7.876, 13.905, 14.839], [0.802, 7.31, 0.294], [4.632, 7.055, 3.665], [9.335, 5.562, 11.752], [0.52, 11.299, 0.369], [4.127, 9.87, 1.098], [14.21, 6.733, 4.255], [11.413, 2.721, 14.689], [12.9, 8.382, 0.483], [5.595, 5.967, 7.173], [9.401, 5.063, 5.55], [2.685, 12.721, 8.227], [5.115, 0.792, 1.742], [1.258, 3.996, 10.728], [7.936, 14.947, 10.599], [1.626, 13.489, 4.572], [1.748, 1.9, 2.483], [1.767, 1.293, 10.112], [12.868, 12.246, 1.787], [6.753, 13.554, 5.737], [5.409, 4.722, 12.576], [15.004, 11.344, 4.198], [0.36, 3.189, 14.119], [0.175, 3.012, 4.537], [1.427, 7.733, 3.136], [10.614, 13.362, 3.014], [10.676, 0.162, 7.645], [5.617, 10.994, 5.655], [10.061, 7.853, 1.126], [0.326, 0.501, 7.886], [11.13, 1.982, 3.628], [1.778, 13.762, 0.451], [1.858, 9.748, 12.613], [6.625, 4.554, 1.405], [4.951, 12.511, 2.357], [7.892, 3.812, 8.684], [9.829, 10.988, 5.974]]}}, "notes_on_the_results": {"why_null": "Values of youngs_modulus_gpa, bulk_modulus_gpa and shear_modulus_gpa that aren't known to be sound are left out."}, "run_times": ["melt and quench on a learned NEP in LAMMPS, and an anneal on PET-MAD-S 1.6, of which only 4 hot melts are used here, 6 runs (97 to 103 atoms): 980 to 1,269 s each on 4 vCPUs (AMD EPYC).", "r²SCAN+rVV10 dynamics in the DFT code, for one of a quench's four stages, 16 runs (97 to 103 atoms): 142 to 230 s each on one H100.", "r²SCAN+rVV10 relaxation, 4 runs (97 to 103 atoms): 447 to 720 s each on 8 vCPUs (AMD EPYC, Intel Xeon).", "r²SCAN optical spectrum and HSE06 levels in the DFT code, 4 runs (97 to 103 atoms): 155 to 479 s each on 16 vCPUs (AMD EPYC, Intel Xeon).", "r²SCAN+rVV10 elastic constants in the DFT code, with the ions' moves proposed by the learned potential PET-MAD-S 1.6, 4 runs (97 to 103 atoms): 260 to 777 s each on 16 vCPUs (AMD EPYC, Intel Xeon).", "r²SCAN response to a field in the DFT code, 3 runs (97 to 103 atoms): 25 to 26 s each on one H100.", "r²SCAN+rVV10 force constants in the DFT code, along moves proposed by the learned potential PET-MAD-S 1.6, 3 runs (97 to 103 atoms): 184 to 257 s each on 16 vCPUs (AMD EPYC, Intel Xeon)."]}